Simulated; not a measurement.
{"formula": "CeRhGe", "space_group": "Pnma", "property": "surface energy and work function", "of": {"face": "(1 0 0)", "termination": "Ce, with Rh at 0.89 Å beneath it as cut"}, "method": {"name": "r²SCAN on a slab", "program": "dft"}, "notes": ["The cut breaks 19.2 Ce–Ge (3.10 to 3.13 Å), 12.8 Ce–Ce (3.30 to 3.90 Å), 6.4 Ce–Rh (2.99 Å) and 6.4 Rh–Ge (2.51 Å) bonds per nm², for the two new faces together.", "The slab is bare and stoichiometric. A learned potential (PET-OMat) chose its cut and starting positions, from which r²SCAN relaxed it.", "The remaining notes are on the crystal's structure and ground state.", "A real form can lie above another if it is made at high pressure or temperature. DFT can also misrank two forms, as r²SCAN puts rutile above anatase, and hcp Co above bcc.", "r²SCAN leaves the 4f electron of trivalent Ce at the Fermi level, which can make an insulator a metal. A partly filled 4f shell has several states in r²SCAN, and a calculation can end in one that is up to 0.1 eV per atom above the lowest.", "r²SCAN can give a metal moments that are too large, or that the real one lacks, and can choose the wrong order."], "caution": "Some of these results are doubtful; see the notes after them.", "values": {"surface_energy_J_per_m2": null, "work_function_eV": null}, "structure": {"cell": {"a": 7.481, "b": 4.453, "c": 7.023}, "sites": [["Ce", "4c", 0.0147, 0.25, 0.1724], ["Rh", "4c", 0.3657, 0.25, 0.9318], ["Ge", "4c", 0.1982, 0.25, 0.6122]], "relaxed_in": "r²SCAN", "starting_structure": "a measured one from the Crystallography Open Database", "slab": {"atoms": 24, "thickness_A": 15.0, "surface_cell": {"a": 4.45, "b": 7.02, "gamma": 90.0}}}, "ground_state": {"method": "r²SCAN", "program": "dft", "energy_above_hull_meV_per_atom": 25, "magnetic_order": "antiferromagnetic", "kind_of_order_is_decided_in_this_method": false}, "notes_on_the_results": {"notes": ["Those differ slightly, which adds to the error of any difference between the runs, and can by itself fail a check.", "The slab, or the cell that it's set against, may not have kept the crystal's state of spins and orbitals. So its figures are unreliable, and none is given as a value.", "The remaining notes are on the crystal's structure and ground state.", "Started from a learned potential's guess instead, DFT relaxes the crystal into another form, with space group Pnma and 19.77 Å³ per atom, which is 3 meV per atom lower.", "The crystal lies 25 meV per atom above another structure of this formula, one from Alexandria in space group Pmmn."], "on_the_method": {"known_error": "None applies, since it gives no value."}}, "run_times": {"this_property": ["The learned potential PET-OMat, first guess at the structure, which DFT may not use (12 atoms): 10 s on 4 vCPUs (AMD EPYC).", "The learned potential PET-OMat, screening and relaxations of candidate slabs, 3 runs (at most 96 atoms): from 39 s (1 face) to 6.8 min (15 faces) on 16 vCPUs, summing to 8.5 min.", "r²SCAN relaxation in a fixed cell, with its SCF unconverged, 3 runs (spin-polarised, cell with vacuum): from 29 min (24 atoms, 45 k-points) to 35 min (36 atoms, 36 k-points) on 16 vCPUs (Intel Xeon), summing to 94 min.", "r²SCAN relaxation in a fixed cell, 3 runs (spin-polarised, cell with vacuum): from 1.8 h (24 atoms, 45 k-points, 6 steps) to 5.0 h (36 atoms, 36 k-points, 5 steps) on 32 vCPUs (Intel Xeon), summing to 9.4 h.", "r²SCAN single point (36 atoms, 78 k-points, spin-polarised, cell with vacuum): 12 min on one H100 GPU.", "r²SCAN single point, 2 runs (24 atoms, 104 k-points, spin-polarised, cell with vacuum): 76 min to 1.8 h each on 32 vCPUs (Intel Xeon).", "r²SCAN single point, 3 runs (12 atoms, spin-polarised): from 94 s (936 k-points) to 2.6 min (1,014 k-points) on 16 vCPUs (Intel Xeon), summing to 5.9 min.", "r²SCAN single point, with its SCF unconverged, 2 runs (24 atoms, 104 k-points, spin-polarised, cell with vacuum): 22 to 33 min each on 16 vCPUs (AMD EPYC).", "Together these used 443 vCPU-hours and 12 min of an H100.", "These runs were for 3 cuts of its faces together."]}}